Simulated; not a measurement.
{"formula": "Ba2Pd3ZnSb4", "space_group": "P-4m2", "property": "Mössbauer parameters", "of": {"nucleus": "121Sb"}, "method": {"name": "r²SCAN+rVV10", "program": "dft", "known_error": "In our tests its isomer shifts missed 16 measured ones by 0.5 mm/s on average, and its quadrupole couplings missed 83 measured ones of various elements, three of them Sb's, by 10% in the median."}, "notes": ["The parameters are for atoms at rest. Velocities are for the γ ray of 37.13 keV. The coupling is eQVzz, for the ground level's tabulated quadrupole moment Q of −543 mb (Stone, IAEA, INDC(NDS)-0833, 2021). A site's number counts its element's sites in the structure's order.", "The isomer shift is against InSb, from the density at the nucleus by a straight line that is fitted to the measured shifts of 16 sites. In our tests that line put InSb itself at +0.47 mm/s, and not at zero. How well it ranks similar crystals hasn't been tested.", "Spin–orbit coupling is left out, which can move the gradients at and beside Sb. In our tests it moved some heavy elements' by next to nothing, and Bi's in Bi₂Se₃ by over half.", "Where the asymmetry is near 1, the signs and Vzz's axis say little."], "caution": "Some of these results are doubtful; see the notes after them.", "structure": {"cell": {"a": 4.726, "c": 10.918}, "sites": [["Ba", "2g", 0, 0.5, 0.2475], ["Pd", "1a", 0, 0, 0], ["Pd", "2g", 0, 0.5, 0.6213], ["Zn", "1b", 0.5, 0.5, 0], ["Sb", "1c", 0.5, 0.5, 0.5], ["Sb", "1d", 0, 0, 0.5], ["Sb", "2g", 0, 0.5, 0.869]], "relaxed_in": "r²SCAN+rVV10", "starting_structure": "a calculated one from the Alexandria database"}, "values": {"sites": {"Sb1": {"isomer_shift_mm_per_s": -0.51, "quadrupole_coupling_mm_per_s": 10.24, "Vzz_1e21_V_per_m2": -23.4, "asymmetry": 0, "Vzz_axis": "along c"}, "Sb2": {"isomer_shift_mm_per_s": -0.73, "quadrupole_coupling_mm_per_s": 10.53, "Vzz_1e21_V_per_m2": -24.0, "asymmetry": 0, "Vzz_axis": "along c"}, "Sb3": {"isomer_shift_mm_per_s": 0.98, "quadrupole_coupling_mm_per_s": 2.42, "Vzz_1e21_V_per_m2": 5.53, "asymmetry": 0.97}}, "mean_isomer_shift_mm_per_s": 0.18}, "ground_state": {"method": "r²SCAN+rVV10", "program": "dft", "energy_above_hull_meV_per_atom": 32, "magnetic_order": "none"}, "notes_on_the_results": {"notes": ["At Sb3 the asymmetry is so near 1 that the quadrupole coupling and Vzz have no sign.", "By Löwdin's projections, Sb1's valence shell holds 1.62 s and 3.37 p electrons, of which the p orbital along the axis of Vzz holds 1.28 electrons, and the two across it 1.05 each on average; Sb2's valence shell holds 1.62 s and 3.34 p electrons, of which the p orbital along the axis of Vzz holds 1.27 electrons, and the two across it 1.03 each on average; Sb3's valence shell holds 1.59 s and 3.83 p electrons, of which the p orbital along the axis of Vzz holds 1.26 electrons, and the two across it 1.28 each on average. These counts move charge from anions to cations, so they compare only between sites with like neighbours, and to about 0.03 electron. In our tests such counts followed large changes of a gradient, but not always those of about 10%. In a few test crystals an s electron was worth about −19 mm/s of shift, and a p electron +1."]}, "run_times": {"this_property": ["r²SCAN+rVV10 single point with electric field gradients, 2 runs (10 atoms): 26 s (768 k-points) and 39 s (1,620 k-points) on 16 vCPUs (AMD EPYC).", "r²SCAN+rVV10 single point (10 atoms, 384 k-points): 55 s on 4 vCPUs (AMD EPYC).", "Together these used 21 vCPU-minutes."]}}